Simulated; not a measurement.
{"formula": "NiIr", "space_group": "Cm", "property": "magnetic ground state among collinear orders", "method": {"name": "r²SCAN", "program": "dft", "known_error": "On metals of V to Ni other than oxides and halides in our tests, it told rightly whether a magnet has a net moment or is an antiferromagnet in 82 of 96, made strong magnets' net moments 14% too large on average, and gave moments to 13 of 22 that have no magnetic order. Its competing phases and elements may have used any of our builds. Put on one zero, their energies agreed within 0.13 meV per atom in nine of ten, but about one magnetic run in fifty ended in another state."}, "notes": ["The moments are spins alone, and a site's is that within a sphere whose radius is about 0.4 of its atom's shortest bond.", "A label such as Ni1 counts that element's sites, in the structure's order.", "The values with spin–orbit coupling rest on a further run, with no atom moved and the spins started along c. All the others leave it out.", "Moments that are too large can reverse the polarisation's sign, as they do in iron.", "In our tests r²SCAN made most magnetic metals' net moments too large, a few by over half. A weak moment can be several times too large, and even a large one may not be real."], "caution": "Some of these results are doubtful; see the notes after them.", "structure": {"cell": {"a": 9.466, "b": 2.669, "c": 6.219, "beta": 105.36}, "sites": [["Ni", "2a", 0, 0, 0], ["Ni", "2a", 0.0541, 0, 0.6057], ["Ni", "2a", 0.3909, 0, 0.275], ["Ir", "2a", 0.3351, 0, 0.6652], ["Ir", "2a", 0.6663, 0, 0.3294], ["Ir", "2a", 0.7217, 0, 0.9421]], "relaxed_in": "r²SCAN", "starting_structure": "a calculated one from the Alexandria database"}, "values": {"magnetic_order": "ferromagnetic", "kind_of_order_is_decided_in_this_method": true, "net_moment_μB_per_formula_unit": 1.16, "magnetisation_T": 0.54, "site_moments_μB": {"Ni1": 0.64, "Ni2": 0.78, "Ni3": 0.91, "Ir1": 0.3, "Ir2": 0.5, "Ir3": 0.49}, "spin_polarisation_at_fermi_level_percent": -17, "with_spin_orbit": {"sizes_of_spin_moments_μB": {"Ni": {"from": 0.57, "to": 0.85}, "Ir": {"from": 0.27, "to": 0.42}}, "net_spin_moment_μB_per_formula_unit": 1.03}, "without_it_on_the_same_k_points": {"sizes_of_spin_moments_μB": {"Ni": {"from": 0.63, "to": 0.91}, "Ir": {"from": 0.32, "to": 0.49}}, "net_spin_moment_μB_per_formula_unit": 1.16}, "list_of_orders": [{"order": "parallel spins", "energy_meV_per_magnetic_atom": 0}, {"order": "no moments", "energy_meV_per_magnetic_atom": 22}]}, "ground_state": {"method": "r²SCAN", "program": "dft", "energy_above_hull_meV_per_atom": 73}, "notes_on_the_results": {"notes": ["By their coarse meshes of k-points, the list's energies can be several meV off.", "The polarisation is averaged over about 0.1 eV, and is negative since it favours the minority spin.", "The crystal lies 73 meV per atom above another structure of this formula, one from Alexandria in space group I4_1/amd.", "This is the lowest state found from 13 collinear starts. The list's distances and energies, per magnetic atom, are from rougher runs with fewer k-points, on the structure relaxed from parallel spins. With the two compared states relaxed and with the full k-points, the best other state lies 18.6 meV per magnetic atom higher. The atoms that count as magnetic here are all of the Ni and 2/3 of the Ir."]}}